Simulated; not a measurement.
{"formula": "V4O7", "space_group": "P-1", "property": "Bader charges", "method": {"name": "r²SCAN+U (U = 1 eV on V), with Bader's analysis of the density", "program": "our DFT code", "known_error": "In our tests on over 100 crystals, our DFT code's and VASP's mean charges of an element differed by 0.01 e in the median, and by about 0.3 e at most, in perchlorates, where our DFT code's match a calculation with all the electrons."}, "notes": ["Sites are numbered by element in the order of the structure's list, and are given only where an element's atoms differ by 0.05 e or more.", "A Bader charge is not an oxidation state: in a salt it's usually smaller, and in an alloy it also counts how the atoms share the space.", "Our own script averages the atoms' charges, and gives any maximum of the density on a bond between two like atoms of a non-metal or metalloid to those atoms.", "The remaining notes are on the crystal's structure and ground state.", "In our tests on oxides, the gap in r²SCAN with a U missed measured ones by 0.5 eV on average, and was about as often too wide as too narrow.", "r²SCAN+U can choose the wrong magnetic order, or give one to a crystal that really has none."], "caution": "The crystal's structure or ground state is in some doubt; see the notes after the results.", "structure": {"cell": {"a": 5.553, "b": 6.854, "c": 6.966, "alpha": 63.31, "beta": 71.54, "gamma": 76.48}, "sites": [["V", "2i", 0.193, 0.0972, 0.2565], ["V", "2i", 0.1868, 0.102, 0.7542], ["V", "2i", 0.2754, 0.6319, 0.5925], ["V", "2i", 0.2776, 0.6259, 0.0893], ["O", "2i", 0.03, 0.1689, 0.0155], ["O", "2i", 0.0852, 0.4001, 0.2513], ["O", "2i", 0.1656, 0.7726, 0.302], ["O", "2i", 0.2008, 0.944, 0.5727], ["O", "2i", 0.3576, 0.3294, 0.5929], ["O", "2i", 0.4041, 0.525, 0.8496], ["O", "2i", 0.4528, 0.8902, 0.8708]], "relaxed_in": "r²SCAN+U (U = 1 eV on V)", "starting_structure": "a measured one from the Crystallography Open Database"}, "values": {"mean_charges_e": {"V": 2.09, "O": -1.19}, "charges_of_unlike_sites_e": {"V1": 1.98, "V2": 2.17, "V3": 2.02, "V4": 2.19, "O1": -1.23, "O2": -1.16, "O3": -1.26, "O4": -1.25, "O5": -1.14, "O6": -1.16, "O7": -1.18}, "mean_basin_volumes_Å3": {"V": 7.4, "O": 11.7}}, "ground_state": {"method": "r²SCAN+U", "program": "our DFT code", "energy_above_hull_meV_per_atom": 0, "magnetic_order": "ferromagnetic"}, "notes_on_the_results": {"notes": ["The remaining notes are on the crystal's structure and ground state.", "Learned potentials relaxed some other structures of this formula and put them higher, and DFT didn't calculate them, so one may still be lower."]}, "run_times": {"this_property": ["Our DFT code, r²SCAN+U single point with Bader charges (22 atoms, 288 k-points, spin-polarised): 94 s on 16 vCPUs (AMD EPYC)."]}}